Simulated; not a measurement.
{"title": "Dissociative adsorption, on bare TiN(100): RuO₄ dissociates at its bond to O", "sort": "dissociative adsorption", "process": "Steps of this sort occur in chemical vapour and atomic layer deposition. These molecules and this surface are one of many combinations that were calculated for comparison, and need not be a working process.", "equation": "RuO₄ → RuO₃* + O*", "notation": "A star marks what is bound to the surface.", "surface": "bare TiN(100)", "molecules": ["RuO₄, ruthenium tetroxide"], "series": [{"series": "on several surfaces: RuO₄ dissociates at its bond to O", "what_changes": "the surface", "here": "bare TiN(100)"}], "method": {"slab": "The slab was cut from the bulk crystal, with 4 atomic layers. The lowest 2 are held at the bulk's places. The cell has r²SCAN+rVV10's own lattice constants. For this record DFT relaxed all but the 52 held atoms of the slab's 104 (Ti₅₂N₅₂), in a periodic cell of 10.77 by 10.77 Å at 90° (1.16 nm²) that is 22.5 Å high.", "dft": "Plane-wave PAW DFT in our DFT code, with a cutoff of 540 eV (around which the plane waves fade out), a 3×3 mesh of k-points centred on Γ, Gaussian smearing of 0.2 eV and a dipole correction. Each gas is one molecule in a box, at the same cutoff. Structures were converged on r²SCAN+rVV10's own forces, to 0.03 eV/Å unless a doubt says otherwise, by our optimiser, in which a learned potential only chooses the next point. Each energy is then a single point with a search for lower electronic states, magnetic ones included. The values in rev-vdW-DF2 and RPBE are such single points on r²SCAN+rVV10's structures, and not those methods' own minima or saddles. RPBE has no dispersion term, so can put a state that dispersion binds, as it does a large adsorbed molecule, far too high.", "search": "Paths were searched with the potential PET-MAD (PET-MAD-S 1.6, learned from r²SCAN without spin), with D3(BJ) added. From 8 choices of reacting atoms it relaxed 255 poses with the bonds half made, tried to climb from 37 of them to saddles, and drove the bonds from 20 other starts, and found 26 paths, repeats included. The choices were of these sorts: with the molecule's Ru brought to an N atom bonded to five Ti, and its O to a Ti atom bonded to five N; over one Ti atom; with the molecule's Ru brought to a Ti atom bonded to five N, and its O to a Ti atom bonded to five N; with only the ligand brought to a Ti atom bonded to five N. A second learned potential made 158 further searches for saddles and relaxed 200 poses of the adsorbed gas. 6 of the lowest paths were then tried in DFT. The record gives one that runs downhill from the gas if there is one, and otherwise the lowest, preferring those without side reactions. Each saddle has a negative curvature in DFT, and was followed down on both sides. A lower path, or another reaction altogether, may exist. Any barrier between the gas and the path's start wasn't searched for in DFT.", "zero_point_terms": "They are harmonic, from the vibrations of 11 atoms at and around the reacting bonds, with all the others held. Each is for r²SCAN+rVV10's own states, and needn't suit a method whose value is between others.", "warnings": "The optimiser's points go through the program's interface for dynamics, which can warn of a trajectory's energy whenever the search jumps to an unrelated structure. A real change of electronic state at a given structure shows against its single point, and is then listed as a doubt."}, "known_errors": ["This sort of step missed our check against measurements. Against 10 barriers from the gas to the dissociation of H₂, CH₄ and NH₃ on elemental metals, derived from experiments, r²SCAN+rVV10 was off by 0.34 eV on average (55% of their mean size), and too low in 9. Of 24 differences over 0.3 eV between those cases, r²SCAN+rVV10 had the right sign in 24, and was off by 0.26 eV (35%) on average. Most of the references are for a rigid face, where ours relaxes. That of H₂ on Ru is on the way in from the gas, where ours is a later saddle. No precursor was checked.", "In 97 random steps of this kind, searched with one potential, a second search with twice the tries found a path more than 0.1 eV lower, or one with no barrier, in 16, where barriers averaged 0.9 eV. Three slower ones hadn't ended, and neither search can find a mechanism that wasn't among its routes.", "On our structures, mostly of non-metals, VASP's single points repeated 133 of r²SCAN+rVV10's barriers to 0.008 eV on average (1% of their mean size), and 159 reaction energies to 0.012 eV (1%). A finer k-mesh moved such values by under 0.01 eV on average (under 1%), and by 0.17 eV at most.", "Reactions weren't tested so.", "Energies are electronic ones, extrapolated to no smearing, with no zero-point, thermal or entropy terms and no spin–orbit coupling. They hold for this slab and coverage, and the slab's size wasn't varied for this case."], "doubts": ["Some of these results are doubtful; see the notes after them."], "reacting_bonds": {"site_and_mechanism": "over one Ti atom", "bonds_to_break": ["Ru105–O107"], "pairs_that_the_search_drew_together": ["Ru105–Ti82", "O107–Ti82"]}, "outcome": "One saddle was found on the path.", "values": [{"quantity": "barrier, for a later part of the step, with further reactions", "definition": "The energy of the saddle less that of the path's start. It isn't that of the equation as written, since other bonds have changed too (in the path's start, Ti81–O106, Ti90–O109, Ti91–O108 and N103–Ru105 formed, and Ru105–O106, Ru105–O108 and Ru105–O109 lengthened by over a fifth).", "eV": {"r²SCAN+rVV10": 1.77, "rev-vdW-DF2": 1.69, "RPBE": 1.79}, "agreement": "The slab's 2 methods with dispersion span 0.08 eV, or 5% of r²SCAN+rVV10's value.", "zero_point_term_to_add_eV": {"r²SCAN+rVV10": -0.01}}, {"quantity": "saddle's energy from the gas, for a later part of the step", "definition": "The energy of the saddle less that of the reactants apart. It's negative where the saddle lies below the gas's level.", "eV": {"r²SCAN+rVV10": -6.98, "rev-vdW-DF2": -5.6, "RPBE": -4.18}, "agreement": "The slab's 2 methods with dispersion agree on the sign, and span 1.38 eV, or 20% of r²SCAN+rVV10's value. RPBE, without dispersion, has the same sign as r²SCAN+rVV10.", "zero_point_term_to_add_eV": {"r²SCAN+rVV10": 0.01}}, {"quantity": "reverse barrier, for a part of the step, with further reactions", "definition": "The energy of the saddle less that of the path's end. It isn't that of the equation as written, since other bonds have changed too (in the path's end, Ti81–O106, Ti90–O109 and N103–Ru105 formed, and Ru105–O106 lengthened by over a fifth, and Ru105–O109 parted).", "eV": {"r²SCAN+rVV10": 0.82, "rev-vdW-DF2": 0.77, "RPBE": 1.15}, "agreement": "The slab's 2 methods with dispersion span 0.05 eV, or 6% of r²SCAN+rVV10's value.", "zero_point_term_to_add_eV": {"r²SCAN+rVV10": 0.0}}, {"quantity": "reaction energy, with further reactions", "definition": "The energy of the path's end less that of the reactants apart. It's negative where the step releases energy. The product is the minimum in which this path ends, and may not be the lowest. It isn't that of the equation as written, since other bonds have changed too (in the path's end, Ti81–O106, Ti90–O109 and N103–Ru105 formed, and Ru105–O106 lengthened by over a fifth, and Ru105–O109 parted).", "eV": {"r²SCAN+rVV10": -7.8, "rev-vdW-DF2": -6.37, "RPBE": -5.34}, "agreement": "The slab's 2 methods with dispersion agree on the sign, and span 1.43 eV, or 18% of r²SCAN+rVV10's value. RPBE, without dispersion, has the same sign as r²SCAN+rVV10.", "zero_point_term_to_add_eV": {"r²SCAN+rVV10": 0.01}}, {"quantity": "reaction energy to the lowest product found", "definition": "The same equation's energy, to the lowest product of a separate search over sites and conformers, which a learned potential proposed and DFT relaxed. No path to that product was calculated. This case's series take this value. Its route or site, before it relaxed: with only the ligand brought to a Ti atom bonded to five N. In it Ti90 is bonded to N77, N100, N98, N103 and N99; Ru105 is bonded to O109, O106, O108 and N98; O107 is bonded to Ti87.", "eV": {"r²SCAN+rVV10": -7.96, "rev-vdW-DF2": -6.48, "RPBE": -5.41}, "agreement": "The slab's 2 methods with dispersion agree on the sign, and span 1.48 eV, or 19% of r²SCAN+rVV10's value. RPBE, without dispersion, has the same sign as r²SCAN+rVV10."}], "notes": ["No rate is given, since the barrier or the vibrations that were calculated don't support one."], "states": {"about": "All of these are r²SCAN+rVV10's, unless a key names another method. An atom's number is its place in the cell, and a bonded neighbour is any atom within about 1.3 times the sum of the covalent radii, which at a saddle can be a mere contact. Energies count from the surface before the step, with any arriving gas far away. An imaginary wavenumber is from DFT's curvature along a direction that the optimiser's model gave, so its size is a lower limit. Where a molecule has no bound empty level, its LUMO is a state of its box. A d band's centre is taken from 10 eV below the Fermi level to 5 eV above. The dipole is the whole cell's, and is positive where its positive end is on top.", "in_order": [{"state": "the surface before the step", "is": "a minimum", "bonded_neighbours_Å": {"Ti82": "N69 2.00, N104 2.12, N95 2.12, N103 2.12, N94 2.12"}, "bader_charges_e": {"Ti82": 1.84}, "work_function_eV": 2.79, "d_band_centres_from_the_fermi_level_eV": {"Ti82": 0.6}, "dipole_e_Å": -0.14}, {"state": "the arriving gas", "is": "a molecule of RuO₄", "lengths_Å": {"Ru105–O107": 1.68}, "bonded_neighbours_Å": {"Ru105": "O109 1.68, O106 1.68, O108 1.68, O107 1.68", "O107": "Ru105 1.68"}, "bader_charges_e": {"Ru105": 2.42, "O107": -0.61}, "homo_lumo_gap_eV": {"r²SCAN+rVV10": 3.5}}, {"state": "the path's start", "is": "a minimum", "energy_eV": -8.75, "lengths_Å": {"Ru105–O107": 2.05, "Ru105–Ti82": 2.69, "O107–Ti82": 1.73}, "bonded_neighbours_Å": {"Ti82": "O107 1.73, N95 2.10, N94 2.17, N104 2.18, N103 2.21, N69 2.47", "Ru105": "N103 1.98, O107 2.05, O106 2.05, O108 2.05, O109 2.05", "O107": "Ti82 1.73, Ru105 2.05"}, "bader_charges_e": {"Ti82": 2.0, "Ru105": 1.27, "O107": -0.98, "sum over the atoms from the gas": -2.63}, "work_function_eV": 4.55, "dipole_e_Å": -1.29, "other_bonds_since_the_reactants": "Ti81–O106, Ti90–O109, Ti91–O108 and N103–Ru105 formed, and Ru105–O106, Ru105–O108 and Ru105–O109 lengthened by over a fifth, and N68–Ti81, N69–Ti82, N77–Ti90 and N78–Ti91 parted"}, {"state": "the saddle", "is": "a saddle", "energy_eV": -6.98, "lengths_Å": {"Ru105–O107": 2.87, "Ru105–Ti82": 2.66, "O107–Ti82": 1.9}, "imaginary_wavenumber_per_cm": 157, "bonded_neighbours_Å": {"Ti82": "O107 1.90, N104 2.14, N103 2.15, N95 2.16, N94 2.23, N69 2.23", "Ru105": "O106 1.95, O109 1.98, O108 2.14, N103 2.01", "O107": "Ti82 1.90, Ti86 1.96"}, "bader_charges_e": {"Ti82": 1.92, "Ru105": 1.09, "O107": -1.08, "sum over the atoms from the gas": -2.9}, "work_function_eV": 4.31, "dipole_e_Å": -1.13, "other_bonds_since_the_reactants": "Ti81–O106, Ti86–O107, Ti90–O109, Ti91–O108 and N103–Ru105 formed, and N68–Ti81, N78–Ti91 and Ru105–O108 parted"}, {"state": "the path's end", "is": "a minimum", "energy_eV": -7.8, "lengths_Å": {"Ru105–O107": 4.39, "Ru105–Ti82": 2.46, "O107–Ti82": 3.61}, "bonded_neighbours_Å": {"Ti82": "N95 2.09, N104 2.13, N69 2.16, N94 2.16, N103 2.19", "Ru105": "N103 1.96, O108 1.98, O106 2.02", "O107": "Ti86 1.62"}, "bader_charges_e": {"Ti82": 1.82, "Ru105": 0.68, "O107": -0.91, "sum over the atoms from the gas": -3.12}, "work_function_eV": 5.04, "dipole_e_Å": -1.62, "other_bonds_since_the_reactants": "Ti81–O106, Ti86–O107, Ti90–O109, Ti91–O108 and N103–Ru105 formed, and Ru105–O106 lengthened by over a fifth, and N68–Ti81, N73–Ti86, N77–Ti90, N78–Ti91 and Ru105–O109 parted"}]}, "structures": {"about": "Positions in Å of the reacting groups and the atoms that hold them, with the vacuum along +z. The slab is periodic in its plane, so two bonded atoms may be printed a cell apart. The minima and saddles are r²SCAN+rVV10's.", "the path's start": "N69 9.94 4.14 10.24; Ti81 8.30 1.60 12.70; Ti82 10.00 4.15 12.70; Ti86 12.43 2.47 12.23; Ti90 5.74 3.30 12.70; Ti91 7.44 5.86 12.70; N94 10.39 2.05 12.32; N95 12.03 4.56 12.36; N103 7.87 3.73 12.32; N104 9.55 6.25 12.32; Ru105 7.88 3.72 14.30; O106 8.28 1.72 14.43; O107 9.88 4.13 14.43; O108 7.47 5.73 14.43; O109 5.88 3.32 14.43", "the saddle": "N69 9.95 4.14 10.29; Ti81 8.31 1.57 12.65; Ti82 10.03 4.13 12.52; Ti86 12.22 2.59 12.62; Ti90 5.74 3.31 12.64; Ti91 7.51 5.84 12.74; N94 10.30 1.95 12.16; N95 12.09 4.67 12.21; N103 7.92 3.75 12.33; N104 9.59 6.22 12.33; Ru105 8.18 3.43 14.30; O106 8.47 1.50 14.43; O107 11.03 3.37 13.95; O108 7.74 5.52 14.41; O109 6.19 3.34 14.34", "the path's end": "N69 9.94 4.14 10.27; Ti81 8.32 1.63 12.70; Ti82 9.97 4.17 12.43; Ti86 12.44 2.47 12.86; Ti90 5.69 3.29 12.83; Ti91 7.48 5.81 12.68; N94 10.38 2.05 12.29; N95 12.01 4.58 12.35; N103 7.84 3.70 12.29; N104 9.57 6.25 12.28; Ru105 8.27 3.90 14.19; O106 8.46 1.90 14.41; O107 12.41 2.46 14.48; O108 7.76 5.80 14.43; O109 5.65 3.27 14.47"}, "notes_on_the_results": {"doubts": ["At the path's start Ru105–O107 lengthened by over a fifth already. No saddle was located for that, and one may lie higher.", "By the path's start, Ti81–O106, Ti90–O109, Ti91–O108 and N103–Ru105 formed, and Ru105–O106, Ru105–O108 and Ru105–O109 lengthened by over a fifth too. The equation doesn't show that, and the energies include it."]}, "run_times": ["search for the step's paths with the learned potential PET-MAD and D3(BJ) (109 atoms): 2,336 s on 16 vCPUs (Intel Xeon).", "first guesses at the step's saddles with the learned potential PET-MAD and D3(BJ) (109 atoms): 268 s on 16 vCPUs (AMD EPYC).", "searches for saddles and their ends with a learned potential, and not DFT, 3 runs (109 atoms): 31 to 59 s each on one shared H100.", "turning groups about their bonds, with no energies: 2 s on 4 vCPUs (AMD EPYC).", "relaxations with a learned potential, and not DFT, 2 runs (109 atoms): 23 to 67 s each on one shared H100.", "checks of the proposed structures with the learned potential PET-MAD and D3(BJ), 2 runs (109 atoms): 25 to 133 s each on 8 vCPUs (AMD EPYC).", "r²SCAN+rVV10 relaxation in our DFT code, with the learned potential PET-MAD choosing the steps, 6 runs (104 to 109 atoms): 135 to 519 s each on 16 vCPUs (AMD EPYC).", "r²SCAN+rVV10 single point in our DFT code, with a search for lower electronic states, 9 runs (104 to 109 atoms): 844 to 2,092 s each on 16 vCPUs (AMD EPYC, Intel Xeon).", "r²SCAN+rVV10 relaxation of a molecule in our DFT code, with the learned potential PET-MAD choosing the steps (5 atoms): 27 s on 8 vCPUs (AMD EPYC).", "r²SCAN+rVV10 single point of a molecule in our DFT code, with a search for lower electronic states (5 atoms): 46 s on 8 vCPUs (AMD EPYC).", "r²SCAN+rVV10 search for saddles and their ends in our DFT code, with the learned potential PET-MAD choosing the steps (109 atoms): 6,899 s on 16 vCPUs (AMD EPYC).", "search for the lowest product with the learned potential PET-MAD and D3(BJ) (109 atoms): 449 s on 16 vCPUs (AMD EPYC).", "r²SCAN+rVV10 relaxation in our DFT code, with the learned potential PET-MAD choosing the steps (109 atoms): 637 s on 32 vCPUs (AMD EPYC).", "r²SCAN+rVV10 single point in our DFT code, with a search for lower electronic states (109 atoms): 393 s on 32 vCPUs (AMD EPYC).", "rev-vdW-DF2 single point in our DFT code, with a search for lower electronic states (109 atoms): 300 s on 32 vCPUs (AMD EPYC).", "RPBE single point in our DFT code, with a search for lower electronic states (109 atoms): 256 s on 32 vCPUs (AMD EPYC).", "rev-vdW-DF2 single point of a molecule in our DFT code, with a search for lower electronic states (5 atoms): 16 s on 8 vCPUs (AMD EPYC).", "RPBE single point of a molecule in our DFT code, with a search for lower electronic states (5 atoms): 10 s on 8 vCPUs (AMD EPYC).", "rev-vdW-DF2 single point in our DFT code, with a search for lower electronic states (104 atoms): 397 s on 16 vCPUs (AMD EPYC).", "RPBE single point in our DFT code, with a search for lower electronic states (104 atoms): 427 s on 16 vCPUs (AMD EPYC).", "rev-vdW-DF2 single points on 3 structures in our DFT code, with a search for lower electronic states (109 atoms): 1,899 s on 16 vCPUs (AMD EPYC).", "RPBE single points on 3 structures in our DFT code, with a search for lower electronic states (109 atoms): 1,370 s on 16 vCPUs (AMD EPYC).", "r²SCAN+rVV10 force constants by finite differences in our DFT code, 4 runs (104 to 109 atoms): 1,552 to 2,994 s each on 16 vCPUs (AMD EPYC).", "r²SCAN+rVV10 force constants by finite differences in our DFT code (5 atoms): 113 s on 8 vCPUs (AMD EPYC)."]}